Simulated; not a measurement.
{"formula": "HgCl", "space_group": "I4/mmm", "property": "spin–orbit splittings at the band edges", "method": {"name": "r²SCAN with spin–orbit coupling", "program": "dft", "known_error": "In our tests on 11 semiconductors with no atom heavier than tellurium, r²SCAN's split-off energies were typically 5% under the measured ones (in Carrier and Wei, arXiv:cond-mat/0403409), while its gaps are usually too narrow, and its spin splittings have had only one test against measurement (Sakano et al., arXiv:1205.3005)."}, "notes": ["The bands, and so the gap, were made self-consistent with spin–orbit coupling, with no atom moved.", "The crystal has an inversion, which with time reversal keeps every level twofold, so no band's spins are split.", "Coordinates of k are in the reciprocal axes of the conventional cell.", "The remaining notes are on the crystal's structure and ground state.", "In a crystal of molecules, the gap in r²SCAN+rVV10 was typically 35 to 45% narrower than by G₀W₀ in our tests."], "values": {"r²SCAN_gap_without_the_coupling_eV": 2.69, "r²SCAN_gap_with_the_coupling_eV": 2.69, "valence_top_at": "near k = (0.48, 0, 0.44)", "conduction_bottom_at": "near k = (0, 0, 0.67)", "valence_spin_splitting_meV": 0, "valence_spin_splitting_coefficient_α_eV_Å": 0, "conduction_spin_splitting_meV": 0, "conduction_spin_splitting_coefficient_α_eV_Å": 0}, "measured": ["Measured: band gap 3.5 eV."], "structure": {"cell": {"a": 4.411, "c": 11.015}, "sites": [["Hg", "4e", 0, 0, 0.1161], ["Cl", "4e", 0, 0, 0.3389]], "relaxed_in": "r²SCAN+rVV10", "starting_structure": "a measured one from the Crystallography Open Database"}, "ground_state": {"method": "r²SCAN+rVV10", "program": "dft", "energy_above_hull_meV_per_atom": 0, "magnetic_order": "none"}, "notes_on_the_results": {"notes": ["Without the coupling, neither edge is a threefold level that lies clear of the other bands, so no split-off energy is given."]}, "run_times": {"this_property": ["r²SCAN single point, 2 runs (4 atoms): 5 s (75 k-points) and 8 s (400 k-points) on 4 vCPUs (AMD EPYC).", "r²SCAN single point with band energies, 3 runs (4 atoms, 75 k-points): from 5 s (bands at 21 k-points) to 6 s (bands at 62 k-points) on 4 vCPUs (AMD EPYC), summing to 16 s.", "r²SCAN+SOC single point with band energies (4 atoms, 75 k-points, with a search for the band edges over many further k-points): 7 s on 16 vCPUs (AMD EPYC).", "Together these used 3.8 vCPU-minutes."]}}